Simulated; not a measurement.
{"film": "Rh", "face": "Rh(211)", "precursor": "Rh(EtCp)(chd)", "co_reactants": ["O2", "H2"], "abbreviations": {"EtCpH": "1-ethylcyclopentadiene, C7H10", "EtCp": "ethylcyclopentadienyl, C7H9", "chd": "1,3-cyclohexadiene, C6H8", "C6H6": "benzene, C6H6"}, "about": "A calculated cycle of thermal atomic layer deposition (ALD), in growth on one face of the film itself, so it says nothing of nucleation on another material. Its values are calculated, and use a measurement only where they say so. The precursor and the process may never have been tried, and volatility wasn't calculated. * marks an adsorbed species, (g) a gas and (s) a solid. Formulas show which atoms are joined, and no multiple bonds.", "caveat": "In rev-vdW-DF2's tests of this slab with Cl, CO and an adatom, a finer k-mesh than the energies' moved an energy of adsorption by up to 0.02 eV (1.3%), a wider cell (where the site was the same) by 0.006 eV (0.4%), and more held layers by 0.03 eV (1.7%), where the percentages are of those energies' mean size. The clean slab has no moment in rev-vdW-DF2, but r²SCAN+rVV10 has a magnetic state that is 2 meV an atom lower, which isn't used.", "series": ["Thermal ALD on Rh(211) with O2 and then H2, in which the metal's precursor changes", "Thermal ALD on Rh(211) from Rh(EtCp)(chd), in which the co-reactant changes", "Thermal ALD from Rh(EtCp)(chd) and O2 and then H2, in which the film or its face changes"], "conditions": "Rh(EtCp)(chd) at 10 Pa for 2 s, then O2 at 100 Pa for 10 s, then H2 at 100 Pa for 10 s, each followed by 5 s in vacuum.", "method": {"slab": "The slab was cut from the crystal at rev-vdW-DF2's lattice (a = 3.811 Å), and is 8.4 Å thick, with its lowest 50% of atoms held. It has (111) terraces three atoms wide, between (100) steps.", "dft": "Plane-wave PAW DFT in our DFT code. Each adsorbed fragment and each step was calculated alone on a slab about 11 to 14 Å wide. Learned potentials proposed poses and paths, and rev-vdW-DF2 gave the structures and the adsorbates' harmonic vibrations. r²SCAN+rVV10, optB88-vdW and RPBE are single points on those. optB88-vdW is close kin to rev-vdW-DF2, so their agreement shows little. RPBE has no dispersion, and can leave a molecule unbound on those structures, which acts as a false barrier to its landing, so its kinetics means little for bulky precursors.", "network": "The steps were listed by rule: the loss of each ligand, the scissions of small fragments, chosen transfers of H and of ligands, and the ways to volatile products. A step outside that list may be faster. A metal complex or silane that any of our cycles doses is taken only in the pose in which it lands, even where a step makes it on the face. Some have a form that is lower by 0.2 to about 2 eV, so such a step can be far too slow. A larger ligand breaks down only by the one or two routes that a rough search with the learned potential PET-MAD found easiest, and takes H in one order. That choice matters: for one Ru precursor, adding other cycles' carbon fragments cut the growth 7 to 600 times, and the precursor's own deposition thousands of times.", "rates": "Harmonic transition-state theory, on the adsorbates' own modes less a saddle's lowest, with those under 50 cm⁻¹ raised to that, and ideal gases with their full entropy. There's no tunnelling, and equivalent paths count once. Diffusion and a molecule's landing in its adsorbed state are assumed to have no barrier. An atom joins or leaves a solid, with no barrier, as a bare adatom. On a flat face a lone one usually lies well above the solid, so the last ligand may leave more easily at a real step or island. A metal atom can also do so with one of the face's O, as at a kink, and in a further run with one halogen. Either can give etching, which may or may not be real. Where DFT's layers of a compound film's own elements, or of Al or Zn, gather into islands, atoms also pass straight between those and the solids, which can speed etching as well as growth, though a step's values are a lone adatom's. Other atoms first have to leave theirs.", "simulation": "Our own mean-field rate equations, with 15 sites a nm² and nothing fitted to measurements, ran from the clean face for up to 100 cycles. Residues can go on building up for thousands, so even a growth that isn't marked as still changing may later fall, or stop. By-products never return, one with a metal, Si or B but no C or H leaves no faster than its vapour pressure in that functional allows (where it isn't also a reactant, and the calculated solids and 100 Pa of O2 can make it up; RPBE's is often many powers of ten above the others', and can give false etching), and the face keeps its structure. In a cycle, residues stay on top and block the face, and a solid that their chemical potentials favour is only noted. The precursor was also run by itself, on the steps that all its cycles on this face share, and once more with its metal's carbides, nitrides, oxides and phosphides free to grow and one atomic layer of the film within reach. Any carbon of its own can also become graphite, with no barrier, in a third such run, and in no other. In those three its own O, and its N except on a nitride, are crowded as its other fragments are. No other solid has a surface of its own, so the model can miss the growth of an oxide that ends a real window. The cycles ended sooner only where they repeated exactly, or were very slow to integrate. Any others are marked as still changing if their deposit varied by over 5% plus 0.005 atoms a nm² in the last 30, unless they swing. A swing's mean can depend on the time steps. Bare foreign adatoms that are under 1e-20 a site name no solid, unless the face also holds islands of them, or bare carbon chains.", "crowding": "A fragment's binding weakens as in DFT's layers of it, or of one with the same two or more atoms other than H, and steeply beyond the densest, which a small cell can make too sharp for a large ligand. Any other, and NH3, is raised by the layer's spreading pressure times its van der Waals footprint, and if it's volatile by at most its binding. Any attraction in DFT's layers is left out, unless single atoms gather into islands. A gas with a calculated vapour pressure counts as volatile above 1e-4 Pa, a sharp switch that can itself start or stop the growth. Only this cycle's own layers lend their curves, so another cycle on this face may crowd the same fragment differently. A molecule that may lie on top of the layer takes almost no room, so one that evaporates slowly can pile up past a layer. A metal complex's saddle is raised as its reactants are, and any other by the mean of its two sides. There are no hydrogen bonds between unlike species, so NH3 and H2O are hindered too much. In 5678 of our rev-vdW-DF2 calculations of a fragment or a saddle in a layer of another, made after this rule was chosen, the mean rise was 0.52 eV, and 0.80 eV by this rule, whose mean error was 0.50 eV (77% of the rises' mean size). 40% of those layers were of O, CO, Cl or F, and 75% on pure metals. A full layer can jam, since a step's products need their whole size in it, which can give a false lack of growth. Growth can be very sensitive to those sizes: making one residue 7% smaller cut one cycle's a hundredfold, and giving fragments that differ only in H their own sizes, in place of one, moved some onsets by over 200 K, in several functionals alike. The model also assumes that H crowds only H, that bare metal atoms crowd only each other, that a co-reactant's own O, N, halogen, Si, B, Al or Zn species crowd only each other (but for O beside a halide or oxide precursor), and that all the rest crowd each other. In DFT's layers those groups do crowd each other. The assumption stands in for a real layer's defects and for reactions on top of it, so the groups' amounts can add up to more than a real face holds. One further run has a single group. Where a layer was calculated in two cells, and its lone fragment binds more strongly in the wider one than in the narrower, that gain is left out, as is any smaller repulsion."}, "checks_against_measurements": ["This model missed our pass mark against published processes (70% of each outcome right, and temperatures within 50 K, better than guessing their median and 75% in order). So did an earlier version, whose cases guided its changes. It ran at its own doses, on flat faces, and is fitted to no case, but wasn't built blind to any. Growth counted, self-limited or not, at any temperature that the paper tried, unless one foreign solid stayed favoured. The figures are rev-vdW-DF2's. Its new cases are too few for a pass. Of 6 processes that grew the metal, it grew it in 3, but all of those are just old cases with one more dose. In 6 that grew an oxide or a nitride, it grew no metal, but nothing else either. For 7 precursors, its temperatures of decomposition were a mean 219 K from the published ones (42% of the absolute temperature; +162 K with its sign), or 120 K (23%; +40 K) if their carbon can become graphite, against 85 K for guessing their median. Many of the published ones are only upper bounds, and one is disputed. On the old cases, which are no test of the changes, it grew the metal in 19 of the 24 that did (RPBE in 4, and rev-vdW-DF2 in 2 if every adsorbate crowds every other), and wrongly in 3 of the 11 that didn't. It was off by 78 K (16%; +58 K) in 18 lowest reported temperatures of growth, against 47 K for guessing, and by 267 K (50%; +255 K) in 8 of decomposition, or 126 K (24%; +37 K) with graphite, against 86 K. Temperatures outside 50 to 650 °C count as those ends, and without graphite 9 of the 15 precursors didn't decompose below 650 °C. Most of the processes that grew the metal burn the ligands of Ru, Rh or Ir, and none confirms the model's growth from a chloride, or of a silicide or an aluminide.", "Against the tabulated enthalpies of 26 whole reactions of 12 precursors (halides, carbonyls and RuO₄), for each molecule of precursor, the mean absolute error was 1.57 eV (47% of the mean size) in rev-vdW-DF2, 1.59 (47%) in r²SCAN+rVV10, 1.94 (57%) in optB88-vdW and 1.76 (52%) in RPBE. Every one was too far uphill in every method, so the methods' spread doesn't show this error. VASP repeated three of them in all but RPBE, and was a further 0.05 to 0.36 eV uphill (2% to 13% of the error). In rev-vdW-DF2, 93 differences between them of over 0.3 eV (5.1 on average) were 15% off, and 95% had the right sign. So rev-vdW-DF2 missed our pass mark (0.5 eV and 15%). For 3 that burn two precursors' ligands, the mean absolute error was 5.53 eV (8.9% of the mean size) in rev-vdW-DF2, 4.46 (7.1%) in r²SCAN+rVV10, 5.67 (9.1%) in optB88-vdW and 4.88 (7.8%) in RPBE. So rev-vdW-DF2 missed our pass mark (the same).", "Against 15 barriers of small molecules on Ru, Rh, Ir and NiAl, derived from measurements (three are those of functionals that match molecular beams, one of them RPBE), the mean absolute error was 0.41 eV (46% of the mean size) in rev-vdW-DF2, 0.50 (55%) in r²SCAN+rVV10, 0.35 (39%) in optB88-vdW and 0.16 (18%) in RPBE. On average rev-vdW-DF2 put the 7 from the gas 0.56 eV (77%) too low, the 5 splittings on the surface 0.29 eV (31%) too low and the 3 recombinations 0.28 eV (22%) too high. In rev-vdW-DF2, 29 differences between them of over 0.2 eV (0.87 on average) were 58% off, and 86% had the right sign. So rev-vdW-DF2 missed our pass mark (0.2 eV and 25%, with differences under 50% off and 85% right in sign). RPBE met it. Trends between faces are barely tested. No measured case had a halogen, a precursor or a large ligand, or was on Mo or a silicide.", "Against 9 binding energies of H, O and small molecules on Ru, Rh and Ir, derived from measurements, the mean absolute error was 0.33 eV (29% of the mean size) in rev-vdW-DF2, 0.49 (43%) in r²SCAN+rVV10, 0.33 (29%) in optB88-vdW and 0.29 (25%) in RPBE. In rev-vdW-DF2, all of them were too strong. RPBE's error is mostly that of NH₃ and two alkanes, which it binds too weakly or not at all. In rev-vdW-DF2, 7 differences between them of over 0.2 eV (0.61 on average) were 25% off, and 100% had the right sign. So rev-vdW-DF2 missed our pass mark (0.2 eV and 25%, with differences under 50% off and 85% right in sign). Trends between faces are barely tested. No measured case had a halogen, a precursor or a large ligand, or was on Mo or a compound."], "this_network": {"fragments": 127, "steps": {"with a saddle": 215, "with no saddle on their lowest proposed path": 1, "with an estimated top": 2, "left out for want of a value": 1}, "layers": 12, "left_out": ["Rh(EtCp)(chd)* + O* → Rh(EtCp)* + cyclo[CH(O)CHCH2CH2CHCH]*"]}, "how_steps_are_given": "Each functional's list is the reaction energy and the barrier (electronic, in eV), and log10 of the rate constant per second at 200, 300 and 400 °C. All are for the bare face, and count from reactants that lie apart, so crowding changes them. A rate is the constant times each reactant's coverage, and a landing's is for one site at its dose's pressure. The bonds and the prefactor are rev-vdW-DF2's, and the prefactor goes with the electronic barrier at 300 °C. The lists of fastest steps rank only scissions, chosen transfers and desorption, and not additions or most other reverse steps, which may be faster.", "cycle": {"simulation": "rev-vdW-DF2's at 275 °C", "outcome": "self-limited growth", "its last cycle's balance for each Rh atom, to two figures, without traces but with side reactions, which an endless supply of gas can make huge": "Rh(EtCp)(chd)(g) + 7.1 H2(g) + 17 O2(g) → Rh(s) + 0.46 C6H6(g) + 10 CO2(g) + 0.084 CO(g) + 14 H2O(g)", "route": "One closed route along that cycle's net flows, for one unit of Rh. Others run beside it, so its net reaction needn't be the balance. On balance this route takes up no H2.", "net": {"reaction": "Rh(EtCp)(chd)(g) + 69/4 O2(g) → Rh(s) + 13 CO2(g) + 17/2 H2O(g)", "electronic energy, and free energy at 200, 300 and 400 °C with each gas at 1 bar, in eV": {"rev-vdW-DF2": [-71.6, -73.15, -73.55, -73.97], "r²SCAN+rVV10": [-70.88, -72.42, -72.83, -73.25], "optB88-vdW": [-71.67, -73.21, -73.62, -74.04], "RPBE": [-70.66, -72.2, -72.61, -73.02]}, "agreement": "The functionals agree on the sign at 300 °C, where they differ by up to 1.01 eV, or 1% of its mean size.", "by_other_methods": {"about": "Enthalpy at 298 K, partly from measurement. The gases and the solid's free atoms are in each method, in Gaussians, with rev-vdW-DF2's vibrations. The atoms condense by their elements' measured enthalpies of sublimation (CRC Handbook, 2000), and a compound forms from its elements in rev-vdW-DF2. It has no spin–orbit coupling, whose lowering of a heavy atom would put deposition further downhill. No rate or simulation uses it. Against the tabulated enthalpies of 12 reductions of gaseous halides and oxides by H₂, the mean absolute error was 0.46 eV (20% of the mean size) in ωB97M-V, 0.55 (23%) in ωB97M(2) and 0.35 (15%) in CCSD(T). So ωB97M-V missed our pass mark (0.5 eV and 15%). On the 26 reactions by which the slabs' methods were checked, the mean absolute error was 0.72 eV (21% of the mean size) in ωB97M-V, 0.85 (25%) in ωB97M(2) and 0.32 (9.4%) in CCSD(T). On the 3 that burn ligands, the mean absolute error was 1.68 eV (2.7% of the mean size) in ωB97M-V, 1.68 (2.7%) in ωB97M(2) and 0.32 (2.1%) in CCSD(T) (on the 1 that gave a value). No scored case had Rh or Ir.", "enthalpy_at_25_°C_eV": {"CCSD(T)": -75.81, "ωB97M-V": -74.89, "ωB97M(2)": -74.55}}}, "doses": [{"dose": "Rh(EtCp)(chd)", "sum": "Rh(EtCp)(chd)(g) → Rh(s) + 7/5 CCHCHCHC* + 6/5 CCHCHCC* + 26/5 H2(g)", "steps": [{"step": "Rh(EtCp)(chd)(g) → Rh(EtCp)(chd)*", "rev-vdW-DF2": [-3.63, 0.0, 3.7, 3.6, 3.6], "r²SCAN+rVV10": [-4.24, 0.0, 3.7, 3.6, 3.6], "optB88-vdW": [-3.56, 0.0, 3.7, 3.6, 3.6], "RPBE": [-0.45, 0.0, 3.6, 2.6, 2.0]}, {"step": "Rh(EtCp)(chd)* → Rh(EtCp)* + chd*", "note": "Its top is the highest of several saddles.", "rev-vdW-DF2": [-1.78, 0.13, 12.4, 12.6, 12.8], "r²SCAN+rVV10": [-1.86, 0.15, 12.2, 12.5, 12.7], "optB88-vdW": [-1.83, 0.06, 13.0, 13.1, 13.1], "RPBE": [-2.2, 0.04, 13.0, 13.1, 13.1], "bonds_at_the_saddle": "Rh–C 2.62 Å", "log10_prefactor": 13.8}, {"step": "Rh(EtCp)* → Rh(cyclo[C(CHCH3)CHCHCHCH])* + H*", "rev-vdW-DF2": [-0.35, 0.57, 8.2, 9.1, 9.7], "r²SCAN+rVV10": [-0.44, 0.57, 8.2, 9.0, 9.6], "optB88-vdW": [-0.27, 0.65, 7.4, 8.3, 9.1], "RPBE": [-0.13, 0.58, 8.1, 8.9, 9.6], "bonds_at_the_saddle": "C–H 1.43 Å", "log10_prefactor": 14.0}, {"step": "Rh(cyclo[C(CHCH3)CHCHCHCH])* → Rh* + cyclo[C(CHCH3)CHCHCHCH]*", "rev-vdW-DF2": [0.1, 0.47, 8.1, 9.0, 9.6], "r²SCAN+rVV10": [0.11, 0.48, 8.1, 8.9, 9.5], "optB88-vdW": [0.07, 0.46, 8.3, 9.1, 9.7], "RPBE": [0.23, 0.53, 7.5, 8.5, 9.1], "bonds_at_the_saddle": "Rh–C 2.89 Å", "log10_prefactor": 13.2}, {"step": "cyclo[C(CHCH3)CHCHCHCH]* → cyclo[C(CHCH2)CHCHCHCH]* + H*", "rev-vdW-DF2": [-0.35, 0.35, 9.9, 10.3, 10.7], "r²SCAN+rVV10": [-0.42, 0.31, 10.3, 10.7, 11.0], "optB88-vdW": [-0.28, 0.47, 8.6, 9.3, 9.8], "RPBE": [-0.34, 0.44, 9.0, 9.6, 10.0], "bonds_at_the_saddle": "C–H 1.37 Å", "log10_prefactor": 13.4}, {"step": "cyclo[C(CHCH2)CHCHCHCH]* → cyclo[C(CHCH)CHCHCHCH]* + H*", "rev-vdW-DF2": [0.24, 0.75, 6.3, 7.5, 8.3], "r²SCAN+rVV10": [0.16, 0.74, 6.3, 7.5, 8.3], "optB88-vdW": [0.36, 0.85, 5.2, 6.5, 7.5], "RPBE": [0.54, 0.96, 4.0, 5.5, 6.6], "bonds_at_the_saddle": "C–H 1.64 Å", "log10_prefactor": 14.0}, {"step": "cyclo[C(CHCH)CHCHCHCH]* → cyclo[C(CHCH)CCHCHCH]* + H*", "rev-vdW-DF2": [-0.11, 0.56, 9.0, 9.8, 10.3], "r²SCAN+rVV10": [-0.25, 0.49, 9.7, 10.4, 10.8], "optB88-vdW": [0.03, 0.7, 7.4, 8.5, 9.2], "RPBE": [0.29, 0.95, 4.8, 6.3, 7.4], "bonds_at_the_saddle": "C–H 1.58 Å", "log10_prefactor": 14.7}, {"step": "chd* → cyclo[CH2CHCHCHCHCH]* + H*", "rev-vdW-DF2": [-0.32, 0.42, 9.5, 10.1, 10.5], "r²SCAN+rVV10": [-0.4, 0.4, 9.8, 10.3, 10.6], "optB88-vdW": [-0.24, 0.52, 8.5, 9.2, 9.7], "RPBE": [-0.09, 0.6, 7.6, 8.5, 9.1], "bonds_at_the_saddle": "C–H 1.46 Å", "log10_prefactor": 13.8}, {"step": "cyclo[C(CHCH)CCHCHCH]* → cyclo[C(CHC)CCHCHCH]* + H*", "rev-vdW-DF2": [-0.07, 0.6, 7.8, 8.8, 9.5], "r²SCAN+rVV10": [-0.16, 0.6, 7.9, 8.8, 9.5], "optB88-vdW": [-0.02, 0.67, 7.1, 8.2, 8.9], "RPBE": [-0.14, 0.54, 8.5, 9.3, 9.9], "bonds_at_the_saddle": "C–H 1.60 Å", "log10_prefactor": 14.0}, {"step": "cyclo[CH2CHCHCHCHCH]* → C6H6* + H*", "rev-vdW-DF2": [-0.6, 0.38, 10.1, 10.6, 11.0], "r²SCAN+rVV10": [-0.7, 0.34, 10.5, 10.9, 11.3], "optB88-vdW": [-0.55, 0.46, 9.2, 9.8, 10.3], "RPBE": [-0.49, 0.5, 8.7, 9.5, 10.1], "bonds_at_the_saddle": "C–H 1.44 Å", "log10_prefactor": 13.9}, {"step": "cyclo[C(CHC)CCHCHCH]* → cyclo[C(CHC)CCCHCH]* + H*", "rev-vdW-DF2": [0.11, 0.68, 7.3, 8.3, 9.1], "r²SCAN+rVV10": [0.11, 0.73, 6.8, 7.9, 8.7], "optB88-vdW": [0.16, 0.75, 6.5, 7.7, 8.5], "RPBE": [0.15, 0.73, 6.7, 7.9, 8.7], "bonds_at_the_saddle": "C–H 1.57 Å", "log10_prefactor": 14.3}, {"step": "C6H6* → cyclo[CCHCHCHCHCH]* + H*", "rev-vdW-DF2": [0.23, 0.89, 5.6, 7.0, 8.0], "r²SCAN+rVV10": [0.06, 0.78, 6.8, 7.9, 8.8], "optB88-vdW": [0.37, 1.05, 3.9, 5.6, 6.8], "RPBE": [0.63, 1.29, 1.4, 3.5, 5.0], "bonds_at_the_saddle": "C–H 1.58 Å", "log10_prefactor": 14.8}, {"step": "cyclo[C(CHC)CCCHCH]* → CCHCHC(C)CHC*", "rev-vdW-DF2": [-0.38, 0.5, 8.5, 9.3, 9.9], "r²SCAN+rVV10": [-0.46, 0.55, 8.0, 8.9, 9.5], "optB88-vdW": [-0.39, 0.56, 7.9, 8.8, 9.5], "RPBE": [-0.37, 0.55, 8.0, 8.9, 9.5], "bonds_at_the_saddle": "C–C 1.86 Å", "log10_prefactor": 13.7}, {"step": "CCHCHC(C)CHC* → CCHCHCC* + CHC*", "rev-vdW-DF2": [-0.45, 1.13, 2.1, 4.1, 5.5], "r²SCAN+rVV10": [-0.55, 1.18, 1.5, 3.6, 5.1], "optB88-vdW": [-0.35, 1.21, 1.1, 3.3, 4.8], "RPBE": [-0.42, 1.2, 1.3, 3.4, 4.9], "bonds_at_the_saddle": "C–C 2.04 Å", "log10_prefactor": 14.0}, {"step": "cyclo[CCHCHCHCHCH]* → cyclo[CCCHCHCHCH]* + H*", "rev-vdW-DF2": [0.13, 0.75, 6.4, 7.6, 8.4], "r²SCAN+rVV10": [0.21, 0.81, 5.8, 7.1, 8.0], "optB88-vdW": [0.15, 0.81, 5.8, 7.1, 8.0], "RPBE": [0.03, 0.79, 6.0, 7.3, 8.1], "bonds_at_the_saddle": "C–H 1.59 Å", "log10_prefactor": 14.2}, {"step": "cyclo[CCCHCHCHCH]* → cyclo[CCCCHCHCH]* + H*", "rev-vdW-DF2": [0.3, 0.93, 4.8, 6.3, 7.4], "r²SCAN+rVV10": [0.26, 0.91, 5.1, 6.6, 7.6], "optB88-vdW": [0.26, 1.0, 4.1, 5.7, 6.9], "RPBE": [0.07, 1.04, 3.7, 5.4, 6.6], "bonds_at_the_saddle": "C–H 1.70 Å", "log10_prefactor": 14.5}, {"step": "cyclo[CCCCHCHCH]* → CCHCHCHCC*", "rev-vdW-DF2": [-0.63, 0.52, 7.7, 8.6, 9.2], "r²SCAN+rVV10": [-0.79, 0.48, 8.1, 8.9, 9.5], "optB88-vdW": [-0.44, 0.64, 6.4, 7.5, 8.3], "RPBE": [-0.25, 0.76, 5.2, 6.5, 7.4], "bonds_at_the_saddle": "C–C 1.87 Å", "log10_prefactor": 13.2}, {"step": "CCHCHCHCC* → CCHCHCHC* + C*", "rev-vdW-DF2": [-0.65, 1.23, 0.7, 2.9, 4.5], "r²SCAN+rVV10": [-0.75, 1.29, 0.1, 2.5, 4.1], "optB88-vdW": [-0.59, 1.25, 0.5, 2.8, 4.4], "RPBE": [-0.55, 1.14, 1.6, 3.7, 5.2], "bonds_at_the_saddle": "C–C 1.97 Å", "log10_prefactor": 13.8}, {"step": "CHC* + C* → CCHC*", "times": "3/5", "rev-vdW-DF2": [0.89, 1.95, -7.6, -3.9, -1.4], "r²SCAN+rVV10": [1.07, 2.07, -8.8, -5.0, -2.3], "optB88-vdW": [0.8, 2.01, -8.2, -4.4, -1.8], "RPBE": [0.83, 1.99, -8.0, -4.3, -1.7], "bonds_at_the_saddle": "C–C 1.80 Å", "log10_prefactor": 13.2}, {"step": "CCHC* + H* → CHCHC*", "times": "2/5", "rev-vdW-DF2": [-0.36, 0.61, 6.5, 7.7, 8.5], "r²SCAN+rVV10": [-0.32, 0.65, 6.1, 7.3, 8.2], "optB88-vdW": [-0.46, 0.63, 6.3, 7.5, 8.4], "RPBE": [-0.5, 0.63, 6.4, 7.5, 8.4], "bonds_at_the_saddle": "C–H 1.56 Å", "log10_prefactor": 13.0}, {"step": "CHCHC* + CHC* → CCHCHCHC*", "times": "2/5", "rev-vdW-DF2": [0.08, 1.25, -0.5, 1.8, 3.4], "r²SCAN+rVV10": [0.24, 1.39, -2.1, 0.5, 2.3], "optB88-vdW": [0.01, 1.25, -0.6, 1.7, 3.4], "RPBE": [0.09, 1.32, -1.3, 1.2, 2.9], "bonds_at_the_saddle": "C–C 2.01 Å", "log10_prefactor": 12.8}, {"step": "CCHC* + C* → CCHCC*", "times": "1/5", "rev-vdW-DF2": [0.58, 1.49, -2.5, 0.2, 2.2], "r²SCAN+rVV10": [0.74, 1.67, -4.4, -1.3, 0.8], "optB88-vdW": [0.57, 1.51, -2.7, 0.1, 2.0], "RPBE": [0.64, 1.52, -2.8, 0.0, 2.0], "bonds_at_the_saddle": "C–C 1.96 Å", "log10_prefactor": 13.3}, {"step": "CCHCC* + H* → CCHCHC*", "times": "1/5", "rev-vdW-DF2": [-0.57, 0.58, 6.7, 7.8, 8.6], "r²SCAN+rVV10": [-0.58, 0.64, 6.1, 7.3, 8.2], "optB88-vdW": [-0.7, 0.6, 6.5, 7.7, 8.5], "RPBE": [-0.71, 0.6, 6.6, 7.7, 8.5], "bonds_at_the_saddle": "C–H 1.64 Å", "log10_prefactor": 13.0}, {"step": "CCHCHC* + C* → CCHCHCC*", "times": "1/5", "rev-vdW-DF2": [0.3, 1.61, -3.7, -0.7, 1.4], "r²SCAN+rVV10": [0.46, 1.79, -5.6, -2.3, 0.0], "optB88-vdW": [0.18, 1.58, -3.4, -0.5, 1.6], "RPBE": [0.21, 1.61, -3.7, -0.7, 1.4], "bonds_at_the_saddle": "C–C 2.03 Å", "log10_prefactor": 13.4}, {"step": "2 H* → H2*, with no saddle by assumption", "times": "26/5", "note": "Many starts of H2* fell apart as they relaxed on the learned potential PET-MAD, so the simulation lets it split and rejoin with no saddle, beside any path that has one. DFT didn't test that.", "reaction_energy_eV": {"rev-vdW-DF2": 0.54, "r²SCAN+rVV10": 0.6, "optB88-vdW": 0.52, "RPBE": 0.48}}, {"step": "H2* → H2(g)", "times": "26/5", "rev-vdW-DF2": [0.59, 0.59, 8.3, 9.3, 10.0], "r²SCAN+rVV10": [0.75, 0.75, 6.5, 7.8, 8.7], "optB88-vdW": [0.52, 0.52, 9.0, 9.8, 10.4], "RPBE": [0.38, 0.38, 10.5, 11.1, 11.5], "log10_prefactor": 14.4}, {"step": "Rh* → Rh(s)", "reaction_energy_eV": {"rev-vdW-DF2": -0.4, "r²SCAN+rVV10": -0.39, "optB88-vdW": -0.38, "RPBE": -0.34}}]}, {"dose": "O2", "sum": "7/5 CCHCHCHC* + 6/5 CCHCHCC* + 69/4 O2(g) → 13 CO2(g) + 33/10 H2O(g) + 26/5 O*", "steps": [{"step": "CCHCHCHC* → CHCHC* + CHC*", "times": "7/5", "rev-vdW-DF2": [-0.08, 1.17, 1.4, 3.5, 5.0], "r²SCAN+rVV10": [-0.24, 1.15, 1.6, 3.7, 5.1], "optB88-vdW": [-0.01, 1.24, 0.7, 2.9, 4.4], "RPBE": [-0.09, 1.22, 0.9, 3.0, 4.6], "bonds_at_the_saddle": "C–C 2.01 Å", "log10_prefactor": 13.8}, {"step": "O2(g) → O2*", "times": "69/4", "rev-vdW-DF2": [-2.22, 0.0, 5.2, 5.1, 5.1], "r²SCAN+rVV10": [-2.15, 0.0, 5.2, 5.1, 5.1], "optB88-vdW": [-2.24, 0.0, 5.2, 5.1, 5.1], "RPBE": [-1.64, 0.0, 5.2, 5.1, 5.1]}, {"step": "O2* → 2 O*", "times": "69/4", "rev-vdW-DF2": [-2.45, 0.23, 10.8, 11.2, 11.5], "r²SCAN+rVV10": [-2.6, 0.33, 9.7, 10.3, 10.7], "optB88-vdW": [-2.46, 0.2, 11.1, 11.4, 11.7], "RPBE": [-2.34, 0.22, 10.9, 11.3, 11.6], "bonds_at_the_saddle": "O–O 1.72 Å", "log10_prefactor": 13.2}, {"step": "CCHCHCC* + O* → CCHCHC(C)O*", "times": "6/5", "rev-vdW-DF2": [-0.11, 1.34, -1.1, 1.4, 3.1], "r²SCAN+rVV10": [-0.14, 1.49, -2.8, 0.0, 1.9], "optB88-vdW": [-0.12, 1.28, -0.6, 1.8, 3.5], "RPBE": [-0.1, 1.39, -1.7, 0.9, 2.7], "bonds_at_the_saddle": "C–O 2.01 Å", "log10_prefactor": 13.1}, {"step": "CCHCHC(C)O* → CHCHC* + CCO*", "times": "6/5", "rev-vdW-DF2": [-0.04, 1.1, 2.4, 4.4, 5.8], "r²SCAN+rVV10": [-0.06, 1.24, 0.9, 3.1, 4.7], "optB88-vdW": [-0.05, 1.04, 3.1, 5.0, 6.3], "RPBE": [-0.29, 0.87, 4.9, 6.5, 7.6], "bonds_at_the_saddle": "C–C 1.96 Å", "log10_prefactor": 14.1}, {"step": "CHCHC* + O* → CHCHCO*", "times": "13/5", "rev-vdW-DF2": [0.47, 1.35, -1.5, 0.9, 2.7], "r²SCAN+rVV10": [0.49, 1.38, -1.9, 0.7, 2.5], "optB88-vdW": [0.41, 1.37, -1.8, 0.7, 2.5], "RPBE": [0.44, 1.55, -3.6, -0.8, 1.2], "bonds_at_the_saddle": "C–O 1.95 Å", "log10_prefactor": 12.8}, {"step": "CHCHCO* → C2H2* + CO*", "times": "13/5", "rev-vdW-DF2": [-1.02, 0.44, 9.1, 9.8, 10.4], "r²SCAN+rVV10": [-1.07, 0.43, 9.2, 9.9, 10.5], "optB88-vdW": [-0.97, 0.51, 8.3, 9.2, 9.9], "RPBE": [-1.09, 0.49, 8.6, 9.4, 10.0], "bonds_at_the_saddle": "C–C 1.77 Å", "log10_prefactor": 13.7}, {"step": "C2H2* → CHC* + H*", "times": "13/5", "rev-vdW-DF2": [-0.43, 0.21, 12.4, 12.6, 12.7], "r²SCAN+rVV10": [-0.5, 0.18, 12.7, 12.8, 12.9], "optB88-vdW": [-0.37, 0.28, 11.5, 11.9, 12.1], "RPBE": [-0.44, 0.2, 12.4, 12.6, 12.7], "bonds_at_the_saddle": "C–H 1.55 Å", "log10_prefactor": 14.4}, {"step": "CHC* → C2* + H*", "times": "4", "rev-vdW-DF2": [0.39, 1.05, 3.4, 5.1, 6.4], "r²SCAN+rVV10": [0.32, 1.05, 3.4, 5.2, 6.4], "optB88-vdW": [0.44, 1.11, 2.7, 4.6, 5.9], "RPBE": [0.48, 1.13, 2.5, 4.5, 5.8], "bonds_at_the_saddle": "C–H 1.56 Å", "log10_prefactor": 14.4}, {"step": "CCO* → CO* + C*", "times": "26/5", "rev-vdW-DF2": [-0.96, 0.45, 8.7, 9.5, 10.1], "r²SCAN+rVV10": [-1.08, 0.47, 8.5, 9.4, 10.0], "optB88-vdW": [-0.93, 0.45, 8.7, 9.5, 10.1], "RPBE": [-1.0, 0.44, 8.8, 9.6, 10.2], "bonds_at_the_saddle": "C–C 1.90 Å", "log10_prefactor": 13.5}, {"step": "C2* + O* → CCO*", "times": "4", "rev-vdW-DF2": [-0.06, 1.77, -6.2, -2.9, -0.6], "r²SCAN+rVV10": [0.02, 1.87, -7.2, -3.8, -1.3], "optB88-vdW": [-0.08, 1.73, -5.8, -2.6, -0.3], "RPBE": [-0.25, 1.9, -7.6, -4.1, -1.6], "bonds_at_the_saddle": "C–O 2.06 Å", "log10_prefactor": 12.7}, {"step": "C* + O* → CO*", "times": "26/5", "rev-vdW-DF2": [-0.45, 1.25, -0.7, 1.6, 3.3], "r²SCAN+rVV10": [-0.34, 1.33, -1.5, 1.0, 2.7], "optB88-vdW": [-0.59, 1.19, 0.0, 2.2, 3.7], "RPBE": [-0.75, 1.32, -1.4, 1.0, 2.8], "bonds_at_the_saddle": "C–O 2.04 Å", "log10_prefactor": 12.7}, {"step": "CO* + O* → CO2*", "times": "13", "rev-vdW-DF2": [0.62, 1.23, -1.0, 1.3, 2.9], "r²SCAN+rVV10": [0.47, 1.14, -0.1, 2.0, 3.5], "optB88-vdW": [0.7, 1.29, -1.7, 0.7, 2.4], "RPBE": [1.05, 1.63, -5.2, -2.2, -0.1], "bonds_at_the_saddle": "C–O 1.89 Å", "log10_prefactor": 12.1}, {"step": "CO2* → CO2(g)", "times": "13", "rev-vdW-DF2": [0.69, 0.69, 9.2, 10.5, 11.4], "r²SCAN+rVV10": [1.05, 1.05, 5.5, 7.4, 8.7], "optB88-vdW": [0.61, 0.61, 10.0, 11.2, 11.9], "RPBE": [-0.37, 0.0, 13.0, 13.1, 13.1], "log10_prefactor": 16.6}, {"step": "H* + O* → OH*", "times": "33/5", "rev-vdW-DF2": [-0.11, 0.82, 5.0, 6.4, 7.4], "r²SCAN+rVV10": [-0.13, 0.86, 4.5, 6.1, 7.1], "optB88-vdW": [-0.13, 0.88, 4.3, 5.9, 7.0], "RPBE": [-0.14, 0.95, 3.6, 5.3, 6.5], "bonds_at_the_saddle": "O–H 1.46 Å", "log10_prefactor": 13.6}, {"step": "2 OH* → H2O* + O*", "times": "33/10", "rev-vdW-DF2": [0.6, 0.68, 6.3, 7.4, 8.1], "r²SCAN+rVV10": [0.72, 0.75, 5.6, 6.7, 7.6], "optB88-vdW": [0.62, 0.68, 6.3, 7.3, 8.1], "RPBE": [0.54, 0.8, 5.0, 6.3, 7.2], "bonds_at_the_saddle": "O–H 1.30 Å, H–O 1.16 Å", "log10_prefactor": 13.3}, {"step": "H2O* → H2O(g)", "times": "33/10", "rev-vdW-DF2": [0.65, 0.65, 8.3, 9.4, 10.0], "r²SCAN+rVV10": [0.8, 0.8, 6.8, 8.1, 8.9], "optB88-vdW": [0.65, 0.65, 8.3, 9.3, 10.0], "RPBE": [0.23, 0.23, 12.8, 13.0, 13.1], "log10_prefactor": 15.1}]}, {"dose": "H2", "sum": "26/5 H2(g) + 26/5 O* → 26/5 H2O(g)", "steps": [{"step": "H2(g) → H2*", "times": "26/5", "rev-vdW-DF2": [-0.59, 0.0, 5.8, 5.7, 5.7], "r²SCAN+rVV10": [-0.75, 0.0, 5.8, 5.7, 5.7], "optB88-vdW": [-0.52, 0.0, 5.8, 5.7, 5.7], "RPBE": [-0.38, 0.0, 5.8, 5.7, 5.7]}, {"step": "H2* → 2 H*, with no saddle by assumption", "times": "26/5", "note": "Many starts of H2* fell apart as they relaxed on the learned potential PET-MAD, so the simulation lets it split and rejoin with no saddle, beside any path that has one. DFT didn't test that.", "reaction_energy_eV": {"rev-vdW-DF2": -0.54, "r²SCAN+rVV10": -0.6, "optB88-vdW": -0.52, "RPBE": -0.48}}, {"step": "H* + O* → OH*", "times": "52/5", "values": "as above"}, {"step": "2 OH* → H2O* + O*", "times": "26/5", "values": "as above"}, {"step": "H2O* → H2O(g)", "times": "26/5", "values": "as above"}]}]}, "competing_reactions": {"fastest_steps_of_each_reactant_and_ligand": {"Rh(EtCp)(chd)*": [{"step": "Rh(EtCp)(chd)* → Rh(EtCp)* + chd*", "values": "as above"}, {"step": "Rh(EtCp)(chd)* → Rh(chd)* + (EtCp)*", "note": "Its top is the highest of several saddles.", "rev-vdW-DF2": [-1.62, 0.17, 11.6, 11.9, 12.1], "r²SCAN+rVV10": [-1.68, 0.18, 11.5, 11.8, 12.0], "optB88-vdW": [-1.65, 0.09, 12.5, 12.6, 12.7], "RPBE": [-1.93, 0.08, 12.6, 12.7, 12.8], "bonds_at_the_saddle": "Rh–C 2.35 Å", "log10_prefactor": 13.4}, {"step": "Rh(EtCp)(chd)* → Rh(cyclo[CH2CHCHCHCHCH])(EtCp)* + H*", "note": "In DFT further bonds parted beyond its top.", "rev-vdW-DF2": [-1.68, 0.55, 8.8, 9.6, 10.2], "r²SCAN+rVV10": [-1.86, 0.56, 8.7, 9.5, 10.1], "optB88-vdW": [-1.62, 0.63, 7.9, 8.8, 9.5], "RPBE": [-1.75, 0.62, 8.0, 8.9, 9.6], "bonds_at_the_saddle": "C–H 1.51 Å", "log10_prefactor": 14.4}, {"step": "Rh(EtCp)(chd)* → Rh(EtCp)(chd)(g)", "rev-vdW-DF2": [3.63, 3.63, -20.8, -13.9, -9.1], "r²SCAN+rVV10": [4.24, 4.24, -27.3, -19.2, -13.6], "optB88-vdW": [3.56, 3.56, -20.1, -13.3, -8.6], "RPBE": [0.45, 0.45, 13.0, 13.1, 13.1], "log10_prefactor": 18.0}], "O2*": [{"step": "O2* → 2 O*", "values": "as above"}, {"step": "O2* → O2(g)", "rev-vdW-DF2": [2.22, 2.22, -6.6, -2.6, 0.2], "r²SCAN+rVV10": [2.15, 2.15, -5.9, -2.0, 0.7], "optB88-vdW": [2.24, 2.24, -6.9, -2.8, 0.0], "RPBE": [1.64, 1.64, -0.4, 2.5, 4.5], "log10_prefactor": 16.9}], "H2*": [{"step": "H2* → 2 H*", "rev-vdW-DF2": [-0.54, 0.01, 13.0, 13.1, 13.1], "r²SCAN+rVV10": [-0.6, 0.0, 13.0, 13.1, 13.1], "optB88-vdW": [-0.52, 0.03, 13.0, 13.1, 13.1], "RPBE": [-0.48, 0.02, 13.0, 13.1, 13.1], "bonds_at_the_saddle": "H–H 1.06 Å", "log10_prefactor": 13.2}, {"step": "H2* → H2(g)", "values": "as above"}], "(EtCp)*": [{"step": "(EtCp)* → cyclo[C(CHCH3)CHCHCHCH]* + H*", "rev-vdW-DF2": [-0.36, 0.36, 10.0, 10.5, 10.8], "r²SCAN+rVV10": [-0.47, 0.31, 10.5, 10.9, 11.2], "optB88-vdW": [-0.31, 0.44, 9.1, 9.8, 10.2], "RPBE": [-0.02, 0.5, 8.5, 9.3, 9.8], "bonds_at_the_saddle": "C–H 1.42 Å", "log10_prefactor": 13.6}, {"step": "(EtCp)* + O* → cyclo[C(CHCH3)CHCHCHCH]* + OH*", "rev-vdW-DF2": [-0.47, 1.08, 2.2, 4.0, 5.3], "r²SCAN+rVV10": [-0.61, 1.09, 2.1, 3.9, 5.2], "optB88-vdW": [-0.44, 1.12, 1.8, 3.6, 5.0], "RPBE": [-0.16, 1.38, -1.0, 1.3, 3.0], "bonds_at_the_saddle": "C–H 1.38 Å, H–O 1.36 Å", "log10_prefactor": 13.5}], "chd*": [{"step": "chd* → cyclo[CH2CHCHCHCHCH]* + H*", "values": "as above"}, {"step": "chd* → chd(g)", "rev-vdW-DF2": [2.94, 2.94, -13.0, -7.6, -3.9], "r²SCAN+rVV10": [3.33, 3.33, -17.1, -11.1, -6.8], "optB88-vdW": [2.88, 2.88, -12.4, -7.2, -3.5], "RPBE": [1.52, 1.52, 2.1, 4.8, 6.7], "log10_prefactor": 18.2}]}, "the_precursor_alone": {"about": "One dose and purge of the precursor on the clean face at 400 °C, in rev-vdW-DF2's simulation.", "gases_given_off_less_taken_up_per_nm2": {"H2(g)": 9.4, "Rh(EtCp)(chd)(g)": -1.9, "C6H6(g)": 0.62, "chd(g)": 0.16, "cyclo[C(CHCH3)CHCHCHCH](g)": 0.13}, "left_on_each_nm2": {"CCHCHCC*": 3.3, "C*": 0.63, "CCHCC*": 0.26, "CCHC*": 0.17, "C2*": 0.14}, "one_of_its_routes": "Rh(EtCp)(chd)(g) → Rh(s) + C6H6(g) + 7/5 CCHCHCC* + 41/10 H2(g)", "steps": [{"step": "Rh(EtCp)(chd)(g) → Rh(EtCp)(chd)*", "values": "as above"}, {"step": "Rh(EtCp)(chd)* → Rh(EtCp)* + chd*", "values": "as above"}, {"step": "Rh(EtCp)* → Rh(cyclo[C(CHCH3)CHCHCHCH])* + H*", "values": "as above"}, {"step": "Rh(cyclo[C(CHCH3)CHCHCHCH])* → Rh* + cyclo[C(CHCH3)CHCHCHCH]*", "values": "as above"}, {"step": "cyclo[C(CHCH3)CHCHCHCH]* → cyclo[C(CHCH2)CHCHCHCH]* + H*", "values": "as above"}, {"step": "cyclo[C(CHCH2)CHCHCHCH]* → cyclo[C(CHCH)CHCHCHCH]* + H*", "values": "as above"}, {"step": "cyclo[C(CHCH)CHCHCHCH]* → cyclo[C(CHCH)CCHCHCH]* + H*", "values": "as above"}, {"step": "chd* → cyclo[CH2CHCHCHCHCH]* + H*", "values": "as above"}, {"step": "cyclo[C(CHCH)CCHCHCH]* → cyclo[C(CHC)CCHCHCH]* + H*", "values": "as above"}, {"step": "cyclo[CH2CHCHCHCHCH]* → C6H6* + H*", "values": "as above"}, {"step": "cyclo[C(CHC)CCHCHCH]* → cyclo[C(CHC)CCCHCH]* + H*", "values": "as above"}, {"step": "cyclo[C(CHC)CCCHCH]* → CCHCHC(C)CHC*", "values": "as above"}, {"step": "CCHCHC(C)CHC* → CCHCHCC* + CHC*", "values": "as above"}, {"step": "C6H6* → C6H6(g)", "rev-vdW-DF2": [2.54, 2.54, -9.5, -4.9, -1.7], "r²SCAN+rVV10": [2.94, 2.94, -13.8, -8.4, -4.6], "optB88-vdW": [2.4, 2.4, -8.0, -3.7, -0.6], "RPBE": [0.98, 0.98, 7.2, 8.9, 10.1], "log10_prefactor": 17.5}, {"step": "CHC* → C2* + H*", "times": "3/5", "values": "as above"}, {"step": "C2* → 2 C*", "times": "3/5", "rev-vdW-DF2": [-0.57, 1.45, -1.9, 0.8, 2.6], "r²SCAN+rVV10": [-0.72, 1.53, -2.7, 0.1, 2.0], "optB88-vdW": [-0.42, 1.48, -2.2, 0.5, 2.3], "RPBE": [-0.5, 1.4, -1.4, 1.2, 2.9], "bonds_at_the_saddle": "C–C 1.93 Å", "log10_prefactor": 13.5}, {"step": "CHC* + C* → CCHC*", "times": "2/5", "values": "as above"}, {"step": "CCHC* + C* → CCHCC*", "times": "2/5", "values": "as above"}, {"step": "CCHCC* + H* → CCHCHC*", "times": "2/5", "values": "as above"}, {"step": "CCHCHC* + C* → CCHCHCC*", "times": "2/5", "values": "as above"}, {"step": "2 H* → H2*, with no saddle by assumption", "times": "41/10", "values": "as above"}, {"step": "H2* → H2(g)", "times": "41/10", "values": "as above"}, {"step": "Rh* → Rh(s)", "values": "as above"}]}, "by_thermodynamics": {"about": "Each reactant's most favourable overall reaction by itself or with the film, whatever its rate, among the calculated solids and this network's gases, by rev-vdW-DF2's free energy at 300 °C.", "Rh(EtCp)(chd)": {"reaction": "Rh(EtCp)(chd)(g) → Rh(s) + 35/4 C(s) + 17/4 CH4(g)", "electronic energy, and free energy at 200, 300 and 400 °C with each gas at 1 bar, in eV": {"rev-vdW-DF2": [-5.1, -7.24, -7.64, -8.02], "r²SCAN+rVV10": [-5.25, -7.4, -7.79, -8.17], "optB88-vdW": [-5.29, -7.44, -7.83, -8.21], "RPBE": [-4.25, -6.39, -6.79, -7.17]}, "agreement": "The functionals agree on the sign at 300 °C, where they differ by up to 1.04 eV, or 14% of its mean size."}, "O2": {"reaction": "Rh(s) + O2(g) → RhO2(s)", "electronic energy, and free energy at 200, 300 and 400 °C with each gas at 1 bar, in eV": {"rev-vdW-DF2": [-2.83, -1.84, -1.65, -1.45], "r²SCAN+rVV10": [-3.03, -2.04, -1.85, -1.66], "optB88-vdW": [-3.05, -2.07, -1.87, -1.68], "RPBE": [-1.83, -0.85, -0.65, -0.46]}, "agreement": "The functionals agree on the sign at 300 °C, where they differ by up to 1.22 eV, or 81% of its mean size."}, "H2": "none"}, "decomposition_in_the_gas": {"method": "Single points in Gaussian bases in our DFT code, on PBE0-D3(BJ) structures, for the single steps that a search with the learned potential OrbMol-v2 found likeliest. Saddles have transition-state theory's rates, and bonds that break without one a ceiling, from rejoining at every collision. The rates are for 10 Pa of the vapour in 100 Pa of N2, and are forward ones alone, so less is lost where the products rejoin. Surfaces, chains and routes of several steps aren't counted, and can be far faster. Against 5 measured rates of silanes' and aluminium alkyls' eliminations at high pressure, the rates were off by a mean factor of 18.1 in ωB97M-V, 19.8 in PBE0-D3(BJ) and 86.0 in r²SCAN-D4. As free-energy barriers, in ωB97M-V, 8 differences between them of over 0.2 eV (0.68 on average) were 29% off, and 100% had the right sign. So ωB97M-V missed our pass mark (tenfold, with differences under 50% off and 85% right in sign). No transition metal's rate was checked, nor the slowing at low pressure. These rates aren't in the simulation.", "Rh(EtCp)(chd)": {"fastest_at_400_°C": "Rh(EtCp)(chd) → Rh(EtCp) + chd", "doubts": ["A cyclic diene can pass its hydrogens to the metal and on to another ligand, or lose them as H2, in several steps, which the total lacks.", "Some of these results are doubtful; see the notes after them."], "log10 of a ceiling on the calculated channels' forward rate per second at 200, 300 and 400 °C": {"ωB97M-V": [-13.1, -7.1, -2.9], "PBE0-D3(BJ)": [-15.3, -8.9, -4.4], "r²SCAN-D4": [-17.5, -10.7, -6.0], "ωB97M(2)": [-20.3, -13.0, -7.9], "CCSD(T)": [-18.8, -11.8, -6.9]}, "notes_on_the_results": {"doubts": ["The fastest channel, Rh(EtCp)(chd) → Rh(EtCp) + chd, needs a change of spin, so its real rate may be lower by many powers of ten.", "ωB97M-V's energy of Rh(EtCp)(chd) → Rh(EtCp) + chd is 52 kJ/mol below CCSD(T)'s 373 (both electronic), so the main value is unsure."]}}, "O2": {"fastest_at_400_°C": "O2 → 2 O", "log10 of a ceiling on the calculated channels' forward rate per second at 200, 300 and 400 °C": {"ωB97M-V": [-48.3, -38.7, -32.0], "PBE0-D3(BJ)": [-49.1, -39.4, -32.5], "r²SCAN-D4": [-51.4, -41.2, -34.1], "ωB97M(2)": [-47.9, -38.4, -31.7], "CCSD(T)": [-45.8, -36.6, -30.2]}}, "H2": {"fastest_at_400_°C": "H2 → 2 H", "log10 of a ceiling on the calculated channels' forward rate per second at 200, 300 and 400 °C": {"ωB97M-V": [-39.8, -31.6, -25.8], "PBE0-D3(BJ)": [-38.0, -30.1, -24.5], "r²SCAN-D4": [-39.4, -31.3, -25.6], "ωB97M(2)": [-39.8, -31.6, -25.8], "CCSD(T)": [-40.2, -31.9, -26.1]}}}}, "simulated_growth": {"about": "Simulated every 25 °C. Growth is the metal's atoms a nm² in the last cycle, and counts from 0.15. It's unlimited, as in chemical vapour deposition, if it's over 30 or if a dose of the precursor by itself still deposits over a quarter as much after 200 to 1,900 s of it, on the shared steps, which lack any traps or routes that this cycle's add. That deposit may then still be changing, by tenfold or more. What one reactant deposits otherwise is named at about that share, and etching is a net loss of the metal. Such rates assume an endless supply of gas. Self-limited growth needn't be saturated, since the cycle may clear the residues that stop a reactant by itself. A window is where growth is self-limited, the metal's share of the deposit is within 9 at.% of the film's, the precursor doesn't go on depositing with its residues, and no foreign solid is named. One is named only if it's favoured at the end of every dose (in unlimited growth, of the precursor's), among the elements and the incomplete set of compounds, nearly all binary, that were calculated. The face also has to hold over one atom a nm² of each of its foreign elements, even if only in whole ligands, so a solid may be favoured within a window too. Of several, the one that gains most for each of its atoms is named, though another may be more stable. Where the cycles swing, and no solid passes that test in all of them, one that passes it in over half of them is named. Wherever growth passed those tests as self-limited, up to five cycles were also run with the precursor's dose 100 times as long, and likewise with that of any co-reactant with Al or Zn. The precursor's part of a deposit is its metal, and that co-reactant's is all the rest. Unless that part was then under 4.5 atoms a nm², or under 7.5 times the usual growth, whole runs followed with the dose 10 and 100 times as long, and one that swings gives its mean. A rise from one length to the next is steep if each usual dose's length adds over 0.15 atoms a nm², and over a quarter of the usual growth. Growth doesn't count as self-limited where that part passes 45 atoms a nm² (80 for the precursor on a metal, with a co-reactant of Si or B, or with one of Al or Zn where the precursor alone deposits under 0.15) with or after a steep rise, even if it then levels off. Where the hundredfold dose gave under 45, but over 13.5 and over 22.5 times the usual growth, a dose 1,000 times as long was run too, which counts only if its own rise is steep. All those runs start from the clean face, which a longer dose can poison sooner, so a rise can be missed. The amounts are given up to 400 °C, and not for the further runs. All four functionals put every checked deposition from a halide, a carbonyl or RuO4 too far uphill, by about half of its enthalpy's mean size, so a lack of growth, or etching, may be false even where they agree.", "doubt": "At 100 to 175 °C in RPBE the deposit rises in step with the precursor's dose, though the precursor alone deposits almost nothing. That run has only the shared steps, and may crowd the precursor's own O, N or Si differently, so either result may be false. In the model all sites are alike, and each fragment and top has the best place that was found, so on this face every site can act as the step's edge, and the terraces have no paths of their own. As the precursor lands, a ligand already lets go of much of its hold on the metal, so its binding includes that, and its first barriers aren't those of the whole molecule. Whether a search finds such a form is partly chance, and can make similar precursors' binding differ by over 2 eV. The precursor's carbon has no sink in the model's main runs, so any that stays shuts the face, and limits the growth by assumption. A lack of deposition by the precursor alone, or a window's upper end, is therefore no sign that it's stable. In the other limit, if its carbon can also become graphite with no barrier, which may be too easy, the precursor alone first goes on depositing at 275 °C in rev-vdW-DF2. Only bare C atoms and chains become graphite, so any other fragments can jam the face, and delay that by over 100 K. RhO2 leaves as fast as its vapour pressure in the model allows at 350 to 425 °C in RPBE. That rate is an upper bound, and the pressure can be several powers of ten off, so any etching, onset or end of growth there is unsure. At 150 °C in rev-vdW-DF2; 175 °C in optB88-vdW; 50 °C in RPBE the cycles don't settle, but swing, and their mean is given. Such swings need the model's uniform layer, and may not be real. Up to 400 °C the film is etched as RhO2 in only some functionals (400 °C in RPBE), so that may be their error. At 400 °C that gas's vapour pressure is about 1e-16 Pa in rev-vdW-DF2, 1e-21 Pa in r²SCAN+rVV10, 1e-17 Pa in optB88-vdW and 1e-4 Pa in RPBE. Near or below the simulated amounts of O*, DFT's layers rebuild the face or react, so their saturation is unsure, and a real face may go on reacting.", "rev-vdW-DF2": {"outcomes": {"50 to 75 °C": "no growth of Rh, with solid C favoured", "100 to 125 °C": "no growth of Rh", "150 to 650 °C": "self-limited growth"}, "°C": [100, 150, 200, 250, 300, 350, 400], "Rh in a cycle": [0.016, 2.0, 2.8, 2.2, 1.7, 1.7, 1.9], "Rh from the precursor alone, with no sink for its carbon": [0, 0, 0, 0, 0, 0, 0], "Rh from the precursor alone, if its residues can form solids, and its carbon graphite, with no barrier": [0, 0, 0, 0.0068, 2.9, 3.6, 8.0], "where_the_layer_swings_from_cycle_to_cycle_so_that_the_last_ones'_mean_is_given": "150 °C", "C left in broken ligands by its first dose": [20, 20, 20, 19, 18, 18, 19], "at_125_°C_where_the_cycles_give_no_growth": {"left_on_each_nm2": {"CCHCHC(C)CHC*": 2.1, "CCHCHCHC*": 0.45, "H*": 0.35, "CCHCHCHCCHC*": 0.33}, "most_limiting_step": "CCHCHC(C)CHC* → CCHCHCC* + CHC*, in the dose and purge of H2. Its barrier on the bare face is 1.13 eV. Made ten times faster both ways, it raises the growth a few cycles later from 0.016 to 0.75, the most of 44 tried that pile up no residue. Over the last 20 of 200 more cycles the mean growth is 0.76 with that haste, and 0.014 without."}}, "r²SCAN+rVV10": {"outcomes": {"50 to 150 °C": "no growth of Rh", "175 to 650 °C": "self-limited growth"}, "°C": [100, 150, 200, 250, 300, 350, 400], "Rh in a cycle": [0.014, 0.016, 2.8, 2.5, 2.2, 1.7, 1.7], "Rh from the precursor alone, with no sink for its carbon": [0, 0, 0, 0, 0, 0, 0], "Rh from the precursor alone, if its residues can form solids, and its carbon graphite, with no barrier": [0, 0, 0.0069, 0, 3.1, 3.1, 4.5], "C left in broken ligands by its first dose": [20, 20, 20, 20, 20, 19, 19], "at_150_°C_where_the_cycles_give_no_growth": {"left_on_each_nm2": {"H*": 4.5, "CCHCHC(C)CHC*": 2.1, "CCHCHCHCCHC*": 0.47, "CCHCHCHC*": 0.29}, "most_limiting_step": "CCHCHC(C)CHC* → CCHCHCC* + CHC*, in the dose and purge of H2. Its barrier on the bare face is 1.18 eV. Made ten times faster both ways, it raises the growth a few cycles later from 0.016 to 1.8, the most of 42 tried that pile up no residue. Over the last 20 of 200 more cycles the mean growth is 1.8 with that haste, and 0.015 without."}}, "optB88-vdW": {"outcomes": {"50 to 75 °C": "no growth of Rh, with solid C favoured", "100 to 150 °C": "no growth of Rh", "175 to 650 °C": "self-limited growth"}, "°C": [100, 150, 200, 250, 300, 350, 400], "Rh in a cycle": [0.016, 0.02, 2.9, 2.8, 2.1, 2.0, 3.4], "Rh from the precursor alone, with no sink for its carbon": [0, 0, 0, 0, 0, 0, 0], "Rh from the precursor alone, if its residues can form solids, and its carbon graphite, with no barrier": [0, 0, 0.015, 0.0076, 4.2, 5.7, 13], "still_changing_in_the_last_cycle": "50 °C", "where_the_layer_swings_from_cycle_to_cycle_so_that_the_last_ones'_mean_is_given": "175 °C", "C left in broken ligands by its first dose": [20, 20, 20, 20, 19, 19, 19], "at_150_°C_where_the_cycles_give_no_growth": {"left_on_each_nm2": {"CCHCHC(C)CHC*": 2.8}, "most_limiting_step": "CCHCHC(C)CHC* → CCHCHCC* + CHC*, in the dose and purge of H2. Its barrier on the bare face is 1.21 eV. Made ten times faster both ways, it raises the growth a few cycles later from 0.02 to 0.08, the most of 39 tried that pile up no residue. Over the last 20 of 200 more cycles the mean growth is 1.5 with that haste, and 0.02 without."}}, "RPBE": {"outcomes": {"50 to 75 °C": "unlimited growth, with solid C favoured", "100 to 175 °C": "growth; the deposit rises steeply with a longer dose of Rh(EtCp)(chd), to several layers", "200 to 375 °C": "unlimited growth, with solid C favoured", "400 to 650 °C": "etching"}, "°C": [100, 150, 200, 250, 300, 350, 400], "Rh in a cycle": [2.2, 1.7, 1.8, 2.5, 1.9, 1.4, -0.62], "Rh from the precursor alone, with no sink for its carbon": [0.024, 0, 1.2, 0.98, 0.9, 0.81, 0.31], "Rh from the precursor alone, if its residues can form solids, and its carbon graphite, with no barrier": [2.1, 0.3, 0.85, 3.4, 7.5, 4.8, 3.2], "atoms a nm² in a cycle with longer doses of Rh(EtCp)(chd)": {"100 °C": {"times as long": [1, 10, 100], "Rh": [2.2, 21, 210]}, "125 °C": {"times as long": [1, 10, 100], "Rh": [1.8, 17, 140]}, "150 °C": {"times as long": [1, 10, 100], "Rh": [1.7, 15, 140]}, "175 °C": {"times as long": [1, 10, 100], "Rh": [1.7, 13, 130]}}, "where_the_layer_swings_from_cycle_to_cycle_so_that_the_last_ones'_mean_is_given": "50 °C", "C left in broken ligands by its first dose": [13, 14, 12, 11, 8.2, 5.0, 4.7]}, "rev-vdW-DF2, if every adsorbate crowds every other": {"50 °C": "self-limited growth, with solid C favoured", "75 to 200 °C": "no growth of Rh, with solid C favoured", "225 °C": "no growth of Rh", "250 to 650 °C": "self-limited growth"}}, "one_simulated_cycle": {"about": "Cycle 3 of rev-vdW-DF2's simulation at 275 °C, on each nm². Only the largest amounts are given.", "doses": [{"dose": "Rh(EtCp)(chd)", "gases_given_off_less_taken_up": {"H2(g)": 8.8, "Rh(EtCp)(chd)(g)": -1.8, "C6H6(g)": 0.85, "chd(g)": 0.012}, "left_after_its_purge": {"CCHCHCC*": 2.0, "CCHCHCHC*": 1.4, "C2*": 0.69}}, {"dose": "O2", "gases_given_off_less_taken_up": {"O2(g)": -31, "CO2(g)": 18, "H2O(g)": 4.2, "CO(g)": 0.15}, "left_after_its_purge": {"O*": 21, "RhO2*": 0.22}}, {"dose": "H2", "gases_given_off_less_taken_up": {"H2(g)": -22, "H2O(g)": 22}, "left_after_its_purge": {}}]}, "simulated_window_up_to_400_°C": {"rev-vdW-DF2": "150 to 400 °C", "r²SCAN+rVV10": "175 to 400 °C", "optB88-vdW": "175 to 400 °C", "RPBE": "none", "agreement": "The functionals disagree on whether there is one.", "rev-vdW-DF2, if every adsorbate crowds every other": "250 to 400 °C", "rev-vdW-DF2, if the steps whose tops weren't found have no barrier": "150 to 400 °C", "what the precursor's own deposition leaves of each window if its carbon can also become graphite with no barrier": {"rev-vdW-DF2": "150 to 250 °C", "r²SCAN+rVV10": "175 to 275 °C", "optB88-vdW": "175 to 250 °C"}, "caveat": "Within rev-vdW-DF2's window, a long dose of the precursor by itself favours solid C. It might go on decomposing on that solid, which the model can't show, so a real window may end far lower.", "solids_within_a_cycle": "At 275 °C rev-vdW-DF2 favours solid C after Rh(EtCp)(chd), by 0.80 eV an atom; and RhO2 after O2, by 0.46 eV an atom. The model keeps such atoms on top, for another dose to remove, so a real film may be less pure, or that solid."}}